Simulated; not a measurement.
{"formula": "Y3MgRh2", "space_group": "P4/mmm", "property": "Bader charges", "method": {"name": "r²SCAN, with Bader's analysis of the density", "program": "our DFT code", "known_error": "In our tests on over 100 crystals, our DFT code's and VASP's mean charges of an element differed by 0.01 e in the median, and by about 0.3 e at most, in perchlorates, where our DFT code's match a calculation with all the electrons."}, "notes": ["Sites are numbered by element in the order of the structure's list, and are given only where an element's atoms differ by 0.05 e or more.", "A Bader charge is not an oxidation state: in a salt it's usually smaller, and in an alloy it also counts how the atoms share the space.", "Our own script averages the atoms' charges, and gives any maximum of the density on a bond between two like atoms of a non-metal or metalloid to those atoms.", "Electrons between the atoms, as in an electride, count as an atom's unless the density has a maximum there."], "structure": {"cell": {"a": 3.473, "c": 11.248}, "sites": [["Y", "1a", 0, 0, 0], ["Y", "2g", 0, 0, 0.2961], ["Mg", "1d", 0.5, 0.5, 0.5], ["Rh", "2h", 0.5, 0.5, 0.1544]], "relaxed_in": "r²SCAN", "starting_structure": "a calculated one from the Alexandria database"}, "values": {"mean_charges_e": {"Y": 1.47, "Mg": -0.44, "Rh": -1.99}, "charges_of_unlike_sites_e": {"Y1": 1.63, "Y2": 1.4}, "mean_basin_volumes_Å3": {"Y": 17.0, "Mg": 27.1, "Rh": 28.8}}, "ground_state": {"method": "r²SCAN", "program": "our DFT code", "energy_above_hull_meV_per_atom": 47, "magnetic_order": "none"}, "run_times": {"this_property": ["Our DFT code, r²SCAN single point with Bader charges (6 atoms, 588 k-points): 13 s on 4 vCPUs (AMD EPYC)."]}}